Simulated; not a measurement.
{"formula": "LiAsSe2", "space_group": "Cc", "property": "point defect", "of": {"defect": "interstitial As"}, "method": {"name": "HSE06 supercell at one k-point, with the atoms held where r²SCAN left them after a search in PBEsol, and corrected for its size", "program": "VASP 6.6.1, with our DFT code for the band gap and the permittivities, and pydefect 0.10.1 for the correction"}, "notes": ["Charges from +3 to +1 were calculated, in a supercell of 48 atoms whose images lie 10.7 Å apart. There, at one mean-value k-point, away from Γ, VASP relaxed 24 defect structures with PBEsol, and then, with r²SCAN, the best at each charge that the defect held. A relaxation stops, often at its first step in the second functional, once it is predicted to gain under 4 meV more in the first or 8 meV in the second, and that gain is counted. One that runs out of steps may have up to 50 meV left. The size correction (after Kumagai and Oba) uses a static permittivity of 10.9 to 18.7 by axis.", "Only its likeliest places were calculated, so a lower one may have been missed. Only the nearest neighbours are listed, so longer bonds may be left out."], "caution": "Some of these results are doubtful; see the notes after them.", "values": {"host_band_gap_eV": 1.28, "stable_charges": null, "transition_levels": [{"charges": "+3/+1", "above_valence_band_eV": 0.64, "below_conduction_band_eV": 0.64}, {"charges": "+1/0", "above_valence_band_eV": null, "below_conduction_band_eV": null}]}, "structure": {"cell": {"a": 12.48, "b": 5.612, "c": 5.637, "beta": 112.72}, "sites": [["Li", "4a", 0, 0.2323, 0], ["As", "4a", 0.2155, 0.283, 0.6711], ["Se", "4a", 0.0136, 0.2634, 0.5193], ["Se", "4a", 0.2574, 0.2869, 0.2768]], "relaxed_in": "r²SCAN", "starting_structure": "a measured one from the Crystallography Open Database"}, "ground_state": {"method": "r²SCAN", "program": "our DFT code", "energy_above_hull_meV_per_atom": 0, "magnetic_order": "none"}, "notes_on_the_results": {"notes": ["VASP then ran HSE06 on four of the defect's structures and on the perfect cell, with the atoms held. Those are the states that were stable in r²SCAN or might become so, and the hybrid hasn't tested any other charge. The valence-band top is the perfect cell's highest level, moved by r²SCAN's step from its k-point to the true top, and the gap of 1.3 eV is HSE06's by our DFT code.", "The study in r²SCAN has these doubts. No charge more negative than +1 was calculated. The defect may rearrange again to take more carriers, so which of those are stable isn't known. The hybrid ran only on its structures, so a level beside a charge of 0 isn't settled here either.", "As the Fermi level rises through the gap, the defect's charge seems to go from +3 to +1, then 0. (+3/+1) lies 0.64 eV above the valence-band top and 0.64 eV below the conduction-band bottom. It takes more than one electron at once, but there the charge +2 lies 0.07 eV higher, so near that a negative U isn't shown. (+1/0) is shallow: no supercell had that charge, and a hydrogen-like model with a calculated band mass of 0.36 free-electron masses binds it by roughly 0.022 eV. No negative state was found to be stable in the gap.", "At a charge of +3, it has 5 Se at 2.48 to 2.89 Å and 1 Li at 2.94 Å, and one Li atom has moved 2.6 Å away from it. At a charge of +1, it has 3 Se at 2.41 to 2.91 Å, 1 As at 2.50 Å and 1 Li at 2.92 Å, and one As atom has moved 1.3 Å away from it.", "No run was made at a charge of 0, so a deeper state there isn't ruled out. No run was made at a negative charge, since the search stops where PBEsol shows no level of the defect's own for more electrons, so such a state isn't ruled out. The search stops at a charge of +3, though the defect has more electrons to lose. So a level may be missing where the Fermi level is low. At charges of +3 and +1, seven of the structures began with this As exchanged with a nearby Li. Low-lying results were relaxed at neighbouring charges too. The promising ones were relaxed with r²SCAN too, and were to count only where they lay over 0.05 eV below the best other structure. In VASP's runs with r²SCAN, those led to a lower structure than the rest of the search did, by 0.67 eV at +3 and 0.55 eV at +2. At +1 the hybrid was run both on the best of those structures and on the best other one, and took the lower by its own energies. At +3 and +2 this As has taken the place of one Li, and lies 0.31 to 0.34 Å from that site. So the defect is there really As on Li's site, with an interstitial Li 2.94 to 3.05 Å away. At +3 that Li has 4 Se at 2.52 to 2.67 Å, 3 As at 2.80 to 3.07 Å and 1 Li at 2.84 Å. No barrier between the forms was calculated, so a higher one may persist, with other levels. Not every stable charge has that form, and a level between two forms holds only in equilibrium, since the atoms have to change places. At +1 a structure with this As on Li's site and one with it as an ordinary interstitial are about equally low, so which of them the defect takes is uncertain. The distortions that might trap a carrier at +3 were sought only on the As and the atoms nearest it, which needn't include the displaced Li. Once this As has the site of one Li, and that atom lies about 4.1 Å away or more, the two are taken as separate defects, and aren't counted here. In PBEsol such a pair lies below the structure that is counted, by about 0.2 eV at +3, with the Li 4.5 Å away, and 0.1 eV at +1, with the Li 4.4 Å away. So there, and perhaps at other charges, the defect is only metastable. Once it has parted, its energies, levels and stable charges would be those two defects', and not these.", "The remaining notes are on the crystal's structure and ground state.", "Learned potentials relaxed some other structures of this formula and put them higher, and DFT didn't calculate them, so one may still be lower.", "At its size, the gap in r²SCAN is typically 20 to 40% too narrow, by our tests, and can be under half the real one."], "on_the_method": {"known_error": "This sort of defect wasn't checked systematically, but donors' levels deeper than 0.1 eV were 0.3 eV from measured ones on average, and anion vacancies' 0.5 eV."}}, "run_times": {"this_property": ["Our DFT code, r²SCAN single point (8 atoms, 48 k-points): 11 s on 4 vCPUs (AMD EPYC).", "Our DFT code, HSE06 single point with band energies (8 atoms, 100 k-points, bands at 3 k-points): 2.2 min on 16 vCPUs (AMD EPYC).", "Our DFT code, r²SCAN single point with band energies (8 atoms, 5×5×5 k-mesh, bands at 4 k-points): 14 s on 4 vCPUs (AMD EPYC).", "Our DFT code, r²SCAN DFPT Γ-point phonons, permittivity and Born charges with their ground state (8 atoms, 128 k-points, 432-point k-mesh for the density and further k-points of its own for the field's response): 2.6 min on 16 vCPUs (AMD EPYC).", "pydefect, finite-size charge corrections, 34 runs: 2 to 4 s each on 4 vCPUs, summing to 1.8 min.", "Its runs, timed or not, include those on the perfect crystal, and the semilocal search for the defect's structures."]}}